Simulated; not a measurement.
{"formula": "Tl4PoCl2", "space_group": "I-42d", "property": "Bader charges", "method": {"name": "r²SCAN+rVV10, with Bader's analysis of the density", "program": "our DFT code", "known_error": "In our tests on over 100 crystals, our DFT code's and VASP's mean charges of an element differed by 0.01 e in the median, and by about 0.3 e at most, in perchlorates, where our DFT code's match a calculation with all the electrons."}, "notes": ["A Bader charge is not an oxidation state: in a salt it's usually smaller, and in an alloy it also counts how the atoms share the space.", "Our own script averages the atoms' charges, and gives any maximum of the density on a bond between two like atoms of a non-metal or metalloid to those atoms.", "The values leave out spin–orbit coupling.", "The remaining notes are on the crystal's structure and ground state.", "Nearly all the compounds of Po from which the hull is built are copies of like elements' compounds, so a missing competing phase is likelier than usual.", "The ground state's two gaps alone don't show whether spin–orbit coupling has inverted the bands.", "Without spin–orbit coupling, the gap in r²SCAN+rVV10 of a compound of Pb, Bi or Po can be far wider than the real one, as it is in PbTe and Bi₂Te₃.", "With spin–orbit coupling a gap in r²SCAN+rVV10 is usually too narrow, unless the bands are inverted, so it needn't be nearer the real one than the gap without."], "structure": {"cell": {"a": 9.572, "c": 9.808}, "sites": [["Tl", "16e", 0.0717, 0.169, 0.3122], ["Po", "4a", 0, 0, 0], ["Cl", "8d", 0.3416, 0.25, 0.125]], "relaxed_in": "r²SCAN+rVV10", "starting_structure": "a guess, made by putting other elements into another crystal's structure, with its cell estimated from like compounds, by learned potentials and a fit to DFT's volumes"}, "values": {"mean_charges_e": {"Tl": 0.53, "Po": -0.66, "Cl": -0.74}, "mean_basin_volumes_Å3": {"Tl": 30.8, "Po": 42.9, "Cl": 29.2}}, "ground_state": {"method": "r²SCAN+rVV10", "program": "our DFT code", "energy_above_hull_meV_per_atom": 22, "magnetic_order": "none"}, "run_times": {"this_property": ["Our DFT code, r²SCAN+rVV10 single point with Bader charges (14 atoms, 5×5×5 k-mesh): 96 s on 4 vCPUs (Intel Xeon)."]}}